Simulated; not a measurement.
{"formula": "NpPS4", "space_group": "I4_1/acd", "property": "relaxed structure and formation energy", "method": {"name": "r²SCAN", "program": "dft", "known_error": "On compounds of Pa to Cm in our tests, with or without rVV10, it missed over 50 measured formation enthalpies by 0.07 to 0.08 eV per atom and 147 volumes by 2.2% on average."}, "notes": ["A learned potential took the relaxation's first steps, and DFT finished it. No distortion of lower symmetry was looked for, except any that an order of spins or orbitals brings, so the crystal may be unstable against one.", "The values with spin–orbit coupling rest on a further run, with no atom moved and the spins started along c. All the others leave it out. With Pa to Cm we haven't tested the coupling's effect on the formation energy against measurement, and it can differ much between functionals and between programs.", "The hull is built from a list of measured and predicted phases of these elements, in the same method. Most of those were relaxed by a learned potential and then loosely by DFT, which in a few left the potential's cell as it was.", "In our tests the cohesive energies of Th to Cm missed by up to 1 eV per atom.", "A label such as Np1 counts that element's sites, in the structure's order.", "Our list of phases has no other structure of this formula, so none was compared.", "A partly filled 5f shell has several states in r²SCAN, and a calculation can end in one that is up to 0.1 eV per atom above the lowest, with another gap and another ranking of the magnetic orders.", "The moments on neptunium are the spins alone, without the orbital moment, which opposes the spin and is usually as large or larger. The real moments on neptunium, and their order, may be quite different, or they may vanish.", "Neptunium has no stable isotope, so this crystal is radioactive.", "With spin–orbit coupling a gap in r²SCAN is usually too narrow, so it needn't be nearer the real one than the gap without.", "r²SCAN can choose the wrong magnetic order, or give one to a crystal that really has none."], "caution": "Some of these results are doubtful; see the notes after them.", "values": {"formation_energy_eV_per_atom": -1.16, "energy_above_hull_meV_per_atom": 0, "cohesive_energy_eV_per_atom": 4.42, "band_gap_eV": 1.7, "gap_is_direct": false, "least_direct_gap_eV": 1.74, "density_g_per_cm3": 4.53, "volume_Å3_per_atom": 24.22, "magnetic_order": "antiferromagnetic", "kind_of_order_is_decided_in_this_method": true, "net_moment_μB_per_formula_unit": 0.0, "formation_energy_with_spin_orbit_eV_per_atom": -1.121, "band_gap_with_spin_orbit_eV": 1.45, "dimensions_of_bonding": 3, "is_polar": false, "nearest_neighbours_Å": {"P–S": 2.04, "Np–S": 2.9}, "neighbours": {"Np1": "8 S (4 at 2.90 and 4 at 3.05 Å)", "Np2": "8 S (4 at 2.96 and 4 at 2.97 Å)", "P": "4 S at 2.04 Å", "S1": "1 P at 2.04 Å and 2 Np at 2.90 and 2.96 Å", "S2": "1 P at 2.04 Å and 2 Np at 2.97 and 3.05 Å"}, "lowest_mixture_of_other_formulas": [{"formula": "NpP2S6", "space_group": "P4_2/m", "share_of_atoms": 0.5, "formation_energy_eV_per_atom": -0.846, "structure_is_by_analogy": true}, {"formula": "NpP2S7", "space_group": "Fddd", "share_of_atoms": 0.278, "formation_energy_eV_per_atom": -0.789, "structure_is_by_analogy": true}, {"formula": "Np3S5", "space_group": "Pnma", "share_of_atoms": 0.222, "formation_energy_eV_per_atom": -2.105, "structure_is_from": "the Materials Project"}], "energy_above_that_mixture_meV_per_atom": -50}, "measured": ["Measured at an unlisted temperature: a = 10.853 Å and c = 19.249 Å (Jin et al., Inorganic Chemistry, 2011; COD 4326410). The relaxed volume is 2.5% larger. In the measured cell, the relaxed fractional coordinates put every atom within 0.04 Å of its measured place.", "Measured: volume 23.61 Å³/atom (296 K, diffraction)."], "structure": {"origin_choice": 2, "cell": {"a": 10.973, "c": 19.308}, "sites": [["Np", "8a", 0, 0.25, 0.375], ["Np", "8b", 0, 0.25, 0.125], ["P", "16e", 0.0369, 0, 0.25], ["S", "32g", 0.0666, 0.0026, 0.8376], ["S", "32g", 0.0922, 0.6146, 0.9976]], "relaxed_in": "r²SCAN", "before_relaxation": {"source": "a measured one from the Crystallography Open Database", "space_group": "I4_1/acd", "origin_choice": 2, "cell": {"a": 10.853, "c": 19.249}, "sites": [["Np", "8a", 0, 0.25, 0.375], ["Np", "8b", 0, 0.25, 0.125], ["P", "16e", 0.0372, 0, 0.25], ["S", "32g", 0.0689, 0.0023, 0.8371], ["S", "32g", 0.0919, 0.6118, 0.9977]]}}, "notes_on_the_results": {"notes": ["Through its 8 S, each Np shares edges with 2 Np and 4 P, and corners with 4 Np. Through its 4 S, P shares edges with 4 Np.", "The formation energy is relative to α-Np, black P (measured enthalpies usually start from red P or else from white P, which lies higher) and orthorhombic S₈.", "The relaxed crystal is itself among the listed phases, one from the Materials Project, and the Materials Project or the COD lists a sample in its space group.", "In its magnetic order, a distortion shifts atoms by up to 0.04 Å, which is averaged out in the structure that is given. Before that averaging, Np1 has 8 S at 2.89 to 3.07 Å.", "The band gap is indirect, from Γ to a point near k = (0.43, 0.43, 0). The least direct gap lies at a point near k = (0.4, 0.4, 0). r²SCAN puts the filled 5f levels of neptunium too high and the empty ones too low, so the real gap may be much wider than r²SCAN's. Here k is in the reciprocal axes of the conventional cell.", "Its band edges weren't searched for again with spin–orbit coupling, so its gap with that may be too wide."]}, "run_times": {"relaxation_and_ground_state": ["The learned potential PET-OMat, first guess at the structure, which DFT may not use (48 atoms): 11 s on 4 vCPUs (AMD EPYC).", "r²SCAN single point, 44 runs (spin-polarised): from 44 s (48 atoms, 16 k-points) to 24 min (96 atoms, 8 k-points, light settings) on 16 vCPUs, summing to 3.2 h.", "r²SCAN single point, 2 runs (48 atoms, 32 k-points, spin-polarised): 16 to 39 min each on 32 vCPUs (Intel Xeon).", "r²SCAN relaxation, 3 runs (spin-polarised): from 3.9 min (48 atoms, 16 k-points, 7 steps) to 22 min (96 atoms, 8 k-points, 6 steps) on 16 vCPUs (AMD EPYC), summing to 40 min.", "r²SCAN relaxation, 2 runs (48 atoms, spin-polarised, 6 steps): 39 min (16 k-points) and 63 min (32 k-points) on 32 vCPUs (AMD EPYC).", "r²SCAN relaxation, with its SCF unconverged, 2 runs (48 atoms, spin-polarised): 10 min (16 k-points) and 17 min (32 k-points) on 16 vCPUs (AMD EPYC).", "r²SCAN single point, with its SCF unconverged (48 atoms, 32 k-points, spin-polarised): 20 min on 16 vCPUs (AMD EPYC).", "r²SCAN single point with band energies, 4 runs (48 atoms, spin-polarised): from 6.6 min (9 k-points, bands at 16 k-points) to 17 min (32 k-points, bands at 41 k-points) on 16 vCPUs (AMD EPYC), summing to 48 min.", "r²SCAN+SOC single point with band energies (48 atoms, 9 k-points, bands at 16 k-points): 54 min on 16 vCPUs (AMD EPYC).", "Together these used 185 vCPU-hours."]}}